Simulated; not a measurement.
{"formula": "ScNb5", "space_group": "Cmmm", "property": "optical response and colour of a metal", "method": {"name": "r²SCAN", "program": "dft", "known_error": "In our tests on 21 metals, its reflectance near 633 nm missed the measured one by 4 percentage points in the median, but by 19 to 28 in copper, TiN and AuAl₂, and in an earlier test by 38 in VN."}, "notes": ["The spectrum is that of independent particles, without local fields or spin–orbit coupling. The free electrons' damping isn't calculated, but taken as 0.1 eV. The transitions between bands are smeared by 0.1 eV, and their lifetimes, which would smooth peaks and dips, are left out.", "A reflectance is a flat surface's at normal incidence, and the colour is that of its mirror reflection in daylight. They and ε are means over polarisations. The film is free-standing and has that mean ε, and the sunlight is AM1.5G. The sphere is far smaller than the wavelength, and a value for a range is a mean over photon energy.", "The lowest plasmon is taken as the first energy at which ε₁ rises through zero with an ε₂ under 2, or under 5 if that zero is sharp. The strongest peak of energy loss can lie far higher. Over 8 eV ε₁ often grazes zero, so the plasmon can be many eV wide, and another zero could have counted. Its energy hasn't been tested against measurement."], "values": {"unscreened_plasma_energy_of_free_electrons_eV": 5.28, "least_unscreened_plasma_energy_over_polarisations_eV": 4.68, "polarisation_of_plasmon_and_onset": "along c", "lowest_plasmon_eV": 10.2, "interband_onset_eV": null, "reflectance_percent": {"450 nm": 50, "550 nm": 55, "633 nm": 65, "650 nm": 67}, "permittivity_at_633_nm": {"ε1": -9.3, "ε2": 15}, "interband_ε2": {"0.5 eV": 144, "0.75 eV": 87, "1 eV": 57, "1.25 eV": 41, "1.5 eV": 24, "2 eV": 15, "3 eV": 17, "5 eV": 14}, "plasmonic_quality_−ε1/ε2_at_633_nm": 0.62, "colour_CIELAB": {"L*": 80, "a*": 5, "b*": 6, "C*": 8}, "sunlight_absorbed_by_an_opaque_piece_percent": 31, "daylight_through_a_10_nm_film_percent": 28, "width_of_hyperbolic_range_eV": 0.0, "absorption_of_a_small_sphere_in_water_um2_per_um3": {"400 to 700 nm": 16, "700 to 1350 nm": 2.9}, "mean_interband_ε2_from_800_to_2500_nm": 63}, "structure": {"cell": {"a": 4.882, "b": 13.826, "c": 3.341}, "sites": [["Sc", "2a", 0, 0, 0], ["Nb", "2c", 0.5, 0, 0.5], ["Nb", "4i", 0, 0.3356, 0], ["Nb", "4j", 0, 0.1798, 0.5]], "relaxed_in": "r²SCAN", "starting_structure": "a calculated one from the Alexandria database"}, "ground_state": {"method": "r²SCAN", "program": "dft", "energy_above_hull_meV_per_atom": 104, "magnetic_order": "none"}, "notes_on_the_results": {"notes": ["The free electrons' plasma energy is 5.28 eV (5.1 along a, 4.7 along b and 5.9 along c). The plasmon is given for light polarised along c, where the crystal conducts best. That polarisation's ε₁ first rises through zero at 2.84 eV, but with an ε₂ of 15 that is too damped to count as a plasmon. The lowest zero that is sharp, or has little loss, is the plasmon at 10.20 eV.", "Up to 8 eV, the mean ε₂ of the transitions between bands has a local peak of 18 at 4.6 eV. For light polarised along c, the ε₂ of the transitions between bands is already over 1 at 0.3 eV, the lowest energy that is looked at, so no onset is given. A clear window, in which it stays under 1 just above the plasmon, is looked for only where the plasmon lies under 5 eV.", "At 633 nm, depending on the polarisation, it reflects 70% along a, 61% along b and 63% along c, a contrast of 10 points by the unrounded values.", "The absorption of a small sphere of it in water has no strong, clear peak between 0.5 and 5 eV, but rises to 34 μm² per μm³ by 5 eV. The sphere's plasmon needs ε₁ near −3.5 and a small ε₂.", "From 2.89 eV to 3.30 eV, ε₁ is negative for one polarisation and positive for another, and that is the widest of several such stretches. But to count as hyperbolic it has to be larger in size than ε₂ in both, and no such range is 0.05 eV wide. Within that stretch it comes nearest at 3.07 eV, where ε is 1.0 + 15i along a, −1.3 + 20i along b and 0.98 + 16i along c."]}, "run_times": {"this_property": ["r²SCAN single point with independent-particle optics (6 atoms, 560 k-points, 140-point k-mesh for the optics, 104 bands, k·p interpolation between the k-points): 49 s on 4 vCPUs (AMD EPYC)."]}}